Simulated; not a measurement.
{"formula": "BaRh2Si", "space_group": "Pmmn", "property": "relaxed structure and formation energy", "method": {"name": "r²SCAN", "program": "dft", "known_error": "On alloys and other crystals with few anions or none in our tests, it missed measured formation enthalpies by 0.05 eV per atom and volumes by 1.5% on average. Its competing phases and elements may have used any of our builds. Put on one zero, their energies agreed within 0.13 meV per atom in nine of ten, but about one magnetic run in fifty ended in another state."}, "notes": ["A learned potential took the relaxation's first steps, and DFT finished it. No distortion of lower symmetry was looked for, except any that an order of spins or orbitals brings, so the crystal may be unstable against one.", "The hull is built from a list of measured and predicted phases of these elements, in the same method. Most of those were relaxed by a learned potential and then loosely by DFT, which in a few left the potential's cell as it was.", "In our tests the cohesive energies of 22 transition metals missed by 0.4 eV per atom on average, and a compound carries its elements' errors in proportion.", "The states at the Fermi level are averaged over about 0.1 eV.", "The formation energy is relative to bcc Ba, fcc Rh and diamond Si.", "Our list of phases has no other structure of this formula, so none was compared."], "structure": {"origin_choice": 2, "cell": {"a": 4.043, "b": 6.167, "c": 6.741}, "sites": [["Ba", "2a", 0.25, 0.25, 0.1258], ["Rh", "4e", 0.25, 0.0323, 0.637], ["Si", "2b", 0.25, 0.75, 0.3853]], "relaxed_in": "r²SCAN", "before_relaxation": {"source": "a calculated one from the Alexandria database", "space_group": "Pmmn", "origin_choice": 2, "cell": {"a": 4.093, "b": 6.28, "c": 6.719}, "sites": [["Ba", "2a", 0.25, 0.25, 0.1245], ["Rh", "4e", 0.25, 0.0351, 0.6366], ["Si", "2b", 0.25, 0.75, 0.3866]]}}, "values": {"formation_energy_eV_per_atom": -0.661, "energy_above_hull_meV_per_atom": 57, "cohesive_energy_eV_per_atom": 5.06, "band_gap_eV": 0.0, "states_at_fermi_level_per_eV_per_atom": 0.35, "unenhanced_sommerfeld_coefficient_mJ_per_K2_per_mol_of_atoms": 0.82, "density_g_per_cm3": 7.34, "volume_Å3_per_atom": 21.01, "magnetic_order": "none", "dimensions_of_bonding": 3, "is_polar": false, "nearest_neighbours_Å": {"Rh–Si": 2.43, "Ba–Rh": 3.11}, "neighbours": {"Ba": "8 Rh (4 at 3.11, 2 at 3.56 and 2 at 3.70 Å) and 6 Si (2 at 3.54, 2 at 3.87 and 2 at 3.99 Å)", "Rh": "3 Si at 2.43 Å, 3 Rh (1 at 2.69 and 2 at 2.77 Å) and 3 Ba (2 at 3.11 and 1 at 3.56 Å) [1 more Rh at 3.48 Å]", "Si": "6 Rh at 2.43 Å, 6 Ba (2 at 3.54, 2 at 3.87 and 2 at 3.99 Å) and 6 Si (4 at 4.00 and 2 at 4.04 Å)"}, "lowest_mixture_of_other_formulas": [{"formula": "BaRh3Si2", "space_group": "Imma", "share_of_atoms": 0.6, "formation_energy_eV_per_atom": -0.876, "structure_is_by_analogy": true}, {"formula": "Ba3Rh7Si2", "space_group": "R-3m", "share_of_atoms": 0.3, "formation_energy_eV_per_atom": -0.565, "structure_is_by_analogy": true}, {"formula": "Ba3Rh", "space_group": "C2/m", "share_of_atoms": 0.1, "formation_energy_eV_per_atom": -0.224, "structure_is_by_analogy": true}], "energy_above_that_mixture_meV_per_atom": 57}, "notes_on_the_results": {"notes": ["No lower state came from starting with parallel spins."]}, "run_times": {"relaxation_and_ground_state": ["The learned potential PET-MAD, first guess at the structure, which DFT may not use (8 atoms): 14 s on 4 vCPUs (AMD EPYC).", "r²SCAN single point, 5 runs (8 atoms): from 8 s (180 k-points, light settings) to 17 s (480 k-points) on 4 vCPUs (AMD EPYC), summing to 61 s.", "r²SCAN relaxation (8 atoms, 224 k-points, 6 steps): 9 s on 16 vCPUs (AMD EPYC).", "r²SCAN single point with band energies (8 atoms, 280 k-points, bands at 246 k-points): 13 s on 16 vCPUs (AMD EPYC).", "Together these used 11 vCPU-minutes."]}}